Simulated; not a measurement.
{"formula": "Ti6FeCo", "space_group": "Amm2", "property": "relaxed structure and formation energy", "method": {"name": "r²SCAN", "program": "dft", "known_error": "On magnetic metals in our tests, it missed measured formation enthalpies by 0.08 eV per atom and volumes by 2% on average. Its competing phases and elements may have used any of our builds. Put on one zero, their energies agreed within 0.13 meV per atom in nine of ten, but about one magnetic run in fifty ended in another state."}, "notes": ["A learned potential took the relaxation's first steps, and DFT finished it. No distortion of lower symmetry was looked for, except any that an order of spins or orbitals brings, so the crystal may be unstable against one.", "The hull is built from a list of measured and predicted phases of these elements, in the same method. Most of those were relaxed by a learned potential and then loosely by DFT, which in a few left the potential's cell as it was.", "In our tests the cohesive energies of 22 transition metals missed by 0.4 eV per atom on average, and a compound carries its elements' errors in proportion.", "The states at the Fermi level are averaged over about 0.1 eV.", "A label such as Ti1 counts that element's sites, in the structure's order.", "The formation energy is relative to ω-Ti (lower in r²SCAN than its usual form), ferromagnetic bcc Fe and ferromagnetic fcc Co (lower in r²SCAN than its usual form).", "Our list of phases has no other structure of this formula, so none was compared.", "r²SCAN puts the magnetic metals Cr, Fe and Co too low in energy beside many of their compounds, so one that has been made can seem unstable, most of all where that element is among its competing phases. In our tests, the formation energies of CoSb, Co₂P, Zr₂Co, HfCo₂, FeGe, FeSi and Cr₃Si lay about 0.1 to 0.2 eV per atom above measured ones, but those of Pt's alloys with Cr or Fe (CrPt₃, FePt, FePt₃ and Fe₃Pt) lay about as far below.", "r²SCAN can give a metal moments that are too large, or that the real one lacks, and can choose the wrong order."], "values": {"formation_energy_eV_per_atom": -0.072, "energy_above_hull_meV_per_atom": 90, "cohesive_energy_eV_per_atom": 4.76, "band_gap_eV": 0.0, "states_at_fermi_level_per_eV_per_atom": 0.98, "unenhanced_sommerfeld_coefficient_mJ_per_K2_per_mol_of_atoms": 2.31, "density_g_per_cm3": 5.37, "volume_Å3_per_atom": 15.54, "magnetic_order": "antiferromagnetic", "kind_of_order_is_decided_in_this_method": true, "net_moment_μB_per_formula_unit": 0.0, "dimensions_of_bonding": 3, "is_polar": true, "nearest_neighbours_Å": {"Ti–Co": 2.41, "Ti–Fe": 2.42}, "neighbours": {"Ti1": "3 Fe (2 at 2.48 and 1 at 3.09 Å, the nearest two 74° apart) and 10 Ti (6 at 2.97 and 4 at 3.01 Å)", "Ti2": "3 Co (2 at 2.50 and 1 at 3.07 Å, the nearest two 73° apart) and 10 Ti (2 at 2.97, 4 at 2.98 and 4 at 3.01 Å)", "Ti3": "2 Fe at 2.42 Å (76° apart), 10 Ti at 2.86 to 3.17 Å and 1 Co at 2.86 Å", "Ti4": "2 Co at 2.41 Å (76° apart), 1 Fe at 2.85 Å and 10 Ti at 2.86 to 3.18 Å", "Fe": "9 Ti (6 at 2.42 to 2.48 and 3 at 2.85 to 3.09 Å) and 2 Fe at 2.97 Å", "Co": "9 Ti (6 at 2.41 to 2.50 and 3 at 2.86 to 3.07 Å) and 2 Co at 2.97 Å"}, "lowest_mixture_of_other_formulas": [{"formula": "Ti2FeCo", "space_group": "Fm-3m", "share_of_atoms": 0.5, "formation_energy_eV_per_atom": -0.324, "structure_is_from": "the Materials Project"}, {"formula": "Ti", "share_of_atoms": 0.5}], "energy_above_that_mixture_meV_per_atom": 90}, "structure": {"cell": {"a": 8.228, "b": 2.974, "c": 10.159}, "sites": [["Ti", "2a", 0, 0, 0], ["Ti", "2b", 0.5, 0, 0.1336], ["Ti", "4c", 0.1927, 0, 0.6992], ["Ti", "4c", 0.3069, 0, 0.4336], ["Fe", "2a", 0, 0, 0.3042], ["Co", "2b", 0.5, 0, 0.8318]], "relaxed_in": "r²SCAN", "before_relaxation": {"source": "a calculated one from the Open Quantum Materials Database", "space_group": "Amm2", "cell": {"a": 8.387, "b": 2.912, "c": 9.982}, "sites": [["Ti", "2a", 0, 0, 0], ["Ti", "2b", 0.5, 0, 0.144], ["Ti", "4c", 0.1968, 0, 0.7047], ["Ti", "4c", 0.3019, 0, 0.4402], ["Fe", "2a", 0, 0, 0.3042], ["Co", "2b", 0.5, 0, 0.8434]]}}, "notes_on_the_results": {"notes": ["The relaxed crystal is itself among the listed phases, one from OQMD."]}, "run_times": {"relaxation_and_ground_state": ["The learned potential PET-OMat, first guess at the structure, which DFT may not use (8 atoms): 9 s on 4 vCPUs (AMD EPYC).", "r²SCAN single point, 10 runs (8 atoms): from 19 s (432 k-points, light settings) to 70 s (432 k-points, spin-polarised, light settings) on 4 vCPUs (AMD EPYC), summing to 7.0 min.", "r²SCAN single point, 16 runs (spin-polarised): from 10 s (8 atoms, 480 k-points, light settings) to 6.4 min (32 atoms, 192 k-points, light settings) on 16 vCPUs (AMD EPYC), summing to 16 min.", "r²SCAN relaxation, 7 runs (spin-polarised): from 42 s (8 atoms, 324 k-points, 6 steps) to 87 s (16 atoms, 144 k-points, 10 steps) on 16 vCPUs (AMD EPYC), summing to 7.0 min.", "r²SCAN single point, 4 runs (spin-polarised, light settings): from 4.2 min (16 atoms, 240 k-points) to 9.0 min (32 atoms, 120 k-points) on 16 vCPUs (AMD EPYC), summing to 23 min.", "r²SCAN single point (32 atoms, 120 k-points, spin-polarised, light settings): 29 min on 32 vCPUs (Intel Xeon).", "r²SCAN single point, with its SCF unconverged (32 atoms, 120 k-points, spin-polarised, light settings): 24 min on 16 vCPUs (AMD EPYC).", "r²SCAN single point with band energies (16 atoms, 360 k-points, bands at 179 k-points, spin-polarised): 84 s on 16 vCPUs (AMD EPYC).", "Together these used 35 vCPU-hours."]}}